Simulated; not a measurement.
{"formula": "CaMg4Rh", "space_group": "Pmma", "property": "plasma frequency and Fermi velocity", "method": {"name": "r²SCAN", "program": "The DFT code and BoltzTraP2 26.3.1", "known_error": "In our tests on 28 metals, its plasma frequencies missed the measured ones by 13% in the median and were mostly too high, most of all in the magnets Fe and FeSn, at 1.7 and 2.6 times the measured."}, "notes": ["BoltzTraP2 interpolated the bands from 2232 irreducible k-points. The sums over the Fermi surface are at 300 K, without spin–orbit coupling. The plasma frequency is Drude's, unscreened. All electrons are taken to have one mean free path λ, which isn't calculated. Correlations that make electrons heavier are left out."], "structure": {"cell": {"a": 8.676, "b": 4.233, "c": 7.518}, "sites": [["Ca", "2e", 0.25, 0, 0.4074], ["Mg", "2a", 0, 0, 0], ["Mg", "2f", 0.25, 0.5, 0.0379], ["Mg", "4j", 0.0707, 0.5, 0.7005], ["Rh", "2e", 0.25, 0, 0.8023]], "relaxed_in": "r²SCAN", "starting_structure": "a calculated one from the Alexandria database"}, "values": {"plasma_frequency_eV": 4.24, "rms_fermi_velocity_1e5_m_per_s": 5.29, "resistivity_times_mean_free_path_1e-16_ohm_m2": 16.0, "lowest_plasma_frequency_eV": 3.76, "highest_plasma_frequency_eV": 4.54, "resistivity_times_mean_free_path_along_best_axis_1e-16_ohm_m2": 14.0, "resistivity_times_mean_free_path_along_worst_axis_1e-16_ohm_m2": 21.4}, "ground_state": {"method": "r²SCAN", "program": "dft", "energy_above_hull_meV_per_atom": 16, "magnetic_order": "none"}, "notes_on_the_results": {"notes": ["The plasma frequency is 4.54 eV along a, 4.39 along b and 3.76 along c, with a root mean square of 4.24. On their own k-mesh, these sums have 0.57 states per eV and atom at the Fermi level.", "The resistivity times λ is 14.0 × 10⁻¹⁶ Ω m² along a, 14.4 along b and 21.4 along c, with a harmonic mean of 16.0."]}, "run_times": {"this_property": ["r²SCAN single point with band energies, 10 runs (12 atoms, 168 k-points): from 13 s (bands at 60 k-points) to 37 s (bands at 1,116 k-points) on 16 vCPUs (AMD EPYC), summing to 3.7 min.", "BoltzTraP2, band interpolation and Boltzmann transport, 5 runs (12 atoms, 8 bands): from 6 s (60 irreducible k-points) to 47 s (2,232 irreducible k-points) on 4 vCPUs (AMD EPYC), summing to 82 s.", "Together these used 64 vCPU-minutes."]}}